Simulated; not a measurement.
{"formula": "Ag5Br8", "space_group": "C2/m", "property": "magnetic ground state among collinear orders", "method": {"name": "r²SCAN+rVV10", "program": "dft", "known_error": "On oxides and halides that come out as metals without a U in our tests, it told rightly whether a magnet has a net moment or is an antiferromagnet in 25 of 44, and gave moments to 32 of 38 that have no magnetic order. Its competing phases and elements may have used any of our builds. Put on one zero, their energies agreed within 0.13 meV per atom in nine of ten, but about one magnetic run in fifty ended in another state."}, "notes": ["The moments are spins alone, and a site's is that within a sphere whose radius is about 0.4 of its atom's shortest bond.", "A label such as Ag2 counts that element's sites, in the structure's order.", "Without a U, r²SCAN+rVV10 can turn an insulating oxide or halide with moments into a metal.", "r²SCAN+rVV10 can give a metal moments that are too large, or that the real one lacks, and can choose the wrong order."], "caution": "Some of these results are doubtful; see the notes after them.", "structure": {"cell": {"a": 12.486, "b": 7.647, "c": 9.015, "beta": 126.73}, "sites": [["Ag", "2a", 0, 0, 0], ["Ag", "4h", 0, 0.2556, 0.5], ["Ag", "4i", 0.2706, 0, 0.0216], ["Br", "4i", 0.0452, 0, 0.3467], ["Br", "4i", 0.4462, 0, 0.6513], ["Br", "8j", 0.1995, 0.2517, 0.1587]], "relaxed_in": "r²SCAN+rVV10", "starting_structure": "a calculated one from the Alexandria database"}, "values": {"magnetic_order": "antiferromagnetic", "kind_of_order_is_decided_in_this_method": true, "net_moment_μB_per_formula_unit": 0.0, "site_moments_μB": {"Ag2": [0.22, -0.22], "Ag3": [0.08, -0.08], "Br1": [0.17, -0.17], "Br2": [0.19, -0.19]}, "list_of_orders": [{"order": "the ground state's order (spins opposed in none of the Ag2–Ag2 pairs at 3.74 Å, none at 6.24 Å, all at 7.28 Å and none at 7.32 Å)", "energy_meV_per_magnetic_atom": -7.4}, {"order": "spins opposed in none of the Ag2–Ag2 pairs at 3.74 Å, all at 6.24 Å, none at 7.28 Å and all at 7.32 Å", "energy_meV_per_magnetic_atom": -5.4}, {"order": "spins opposed in none of the Ag2–Ag2 pairs at 3.74 Å, all at 6.24 Å, all at 7.28 Å and all at 7.32 Å", "energy_meV_per_magnetic_atom": -1.3}, {"order": "parallel spins", "energy_meV_per_magnetic_atom": 0}, {"order": "spins opposed in all of the Ag2–Ag2 pairs at 3.74 Å, all at 6.24 Å, all at 7.28 Å and none at 7.32 Å", "energy_meV_per_magnetic_atom": 5.2}]}, "ground_state": {"method": "r²SCAN+rVV10", "program": "dft", "energy_above_hull_meV_per_atom": 18}, "notes_on_the_results": {"notes": ["By their coarse meshes of k-points, the list's energies can be several meV off.", "Spins are parallel out to 6.24 Å, and opposed in all of the Ag2–Ag2 pairs at 7.28 Å and in none at 7.32 Å. The spins form alternating (001) layers, 7.2 Å apart.", "This is the lowest state found from 18 collinear starts. The list's distances and energies, per magnetic atom, are from rougher runs with fewer k-points, on the structure relaxed from parallel spins. With the full k-points, and relaxed only where that promised a gain, this state lies 8.0 meV per magnetic atom below parallel spins. Relaxing this order promised next to no gain, so its structure is the one to which the parallel start relaxed. The list leaves out further states, from +9.9 up. The atoms that count as magnetic here are 2/5 of the Ag."]}}